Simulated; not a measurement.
{"material": "amorphous SiO₂/largely crystalline HfO₂ with an oxide layer of Ge", "family": "dipole layers between amorphous silica and largely crystalline hafnia", "design": {"dopant": "Ge", "codopant": null, "share": 50}, "added_cations_1e14_per_cm2": {"Ge": 7.26}, "method": "Learned potentials made this structure. NEP89 quenched the two films, and PET-MAD relaxed them, and then, with every mass set to 25 u, melted the middle of the stack at 5000 K, held it at 3200 K for 4.5 ps, cooled it to 1400 K in 9 ps and then to 100 K, and relaxed it. r²SCAN at 500 eV (PAW, Γ point, dipole correction) then relaxed it for up to 12 steps, towards 0.12 eV/Å. Atoms tagged 0 stayed where the potentials put them, and those tagged 2 moved as one body. The undoped stacks' and crystalline oxides' values were calculated beforehand in the DFT code, with the same PAW files. A threshold shift is the vacuum step of a blank, which is the same stack with a layer of HfO₂, less this stack's.", "check_against_measurements": "This method missed its check: for six elements, differences between mean shifts were 0.32 V off, where 0.25 was allowed and predicting no change gives 0.44. That supports a large change's direction, and not its size. The other quantities are unchecked. No measured shift was compared for Ge.", "limits": "There is no silicon channel, gate metal or fixed charge, and the layer was put at the interface by hand. The potentials have no explicit long-range electrostatics. PET-MAD's energies favour large dipoles more than r²SCAN's do, so it probably exaggerates differences between layers. The slab's free faces can set its gap. The melt's height is fixed by an assumed volume for each oxide, which the added thickness mostly repeats.", "note": "This is one small glass. Its step scatters from glass to glass by 0.6 to 1.2 V, depending on the layer, so only the mean of many is a prediction. A state's shares are as the DFT code divides it among the atoms, and another division would give other shares.", "zero_of_the_shifts": "The blank only adds HfO₂ to HfO₂, which should shift nothing, yet its vacuum step lies 0.26 ± 0.05 V from that of the stack with no layer, for an unknown cause. So the zero of these shifts is unsure by about that much, and those from the blank were mostly more negative than the measured ones.", "threshold_shift_of_all_cells_V": {"mean": 0.011, "standard_error": 0.078, "cells": 122, "mean_from_the_stack_with_no_layer": 0.277}, "r2SCAN": {"vacuum_step_hafnia_less_silica_eV": -1.995, "slab_gap_eV": 3.543, "highest_filled_state_shares": {"O": 0.94, "Si": 0.0, "Hf": 0.05, "Ge": 0.0}, "lowest_empty_state_shares": {"O": 0.55, "Si": 0.02, "Hf": 0.07, "Ge": 0.36}, "threshold_shift_V": 0.315, "largest_force_left_eV_per_angstrom": 0.056, "dopants": {"Ge": {"effective_coordination_number": 4.15, "oxygen_bond_angstrom": 1.769, "share_of_its_oxygens_on_Si": 0.24, "share_of_its_oxygens_on_Hf": 0.64}}, "Si_O_Si_bridges": 43, "oxygens_on_one_Si": 10, "O_O_bonds": 0}, "structure_from_the_learned_potentials": {"cell_angstrom": [10.5, 10.5, 29.0], "elements": "O O Si O O Si O Si Si O O O Si O O O O O O O O O O Si O O O O O Si Si O Si Si O O O O Si O O O O Si Si O Si Si Si O O Si Si O Si O O O Si O O O Si O Si O O Si O O O Si O O Hf O O O Hf O Hf O O O O O O Hf O O Hf O O O O O Hf O Hf O Hf O Hf O Hf Hf O Hf Hf Hf O Hf O O Hf O O Hf O Hf O Hf O O O O O O O O Hf Hf O Hf O O O O Hf O Hf O O O O O O O Ge O O O O Ge O Ge O Ge Ge Ge Ge O O O O O O Ge", "tags": "101110010000011110111100011001100101111000100010100000101101001000011010121221211211122112111121122211222212222121212122112212211112111222211212111111111111111111111111", "positions_angstrom": [[6.51, 7.002, 10.838], [4.267, 9.809, 8.703], [3.116, 1.598, 11.559], [10.197, 1.804, 13.54], [7.398, 9.282, 14.856], [1.011, 0.326, 6.655], [6.202, 9.382, 6.782], [7.28, 2.046, 12.51], [4.406, 6.244, 7.124], [1.91, 1.123, 5.554], [3.037, 5.492, 7.515], [6.726, 3.792, 5.095], [10.164, 8.204, 6.543], [0.997, 6.284, 10.006], [8.373, 3.517, 15.364], [3.546, 0.138, 12.21], [8.421, 2.953, 11.7], [7.624, 4.59, 7.513], [2.456, 9.143, 10.338], [8.898, 5.804, 14.277], [1.834, 2.186, 12.363], [2.8, 1.209, 9.998], [8.337, 10.475, 7.773], [10.288, 6.881, 9.084], [7.386, 8.302, 8.821], [1.885, 3.956, 9.254], [7.887, 9.153, 11.485], [5.408, 3.419, 7.376], [9.9, 5.67, 8.078], [3.096, 9.084, 11.843], [5.571, 6.966, 12.163], [10.489, 1.35, 7.361], [3.357, 1.663, 6.081], [1.436, 4.808, 10.561], [8.288, 2.269, 6.441], [0.294, 3.931, 11.346], [2.634, 4.994, 11.635], [4.17, 2.845, 11.634], [7.736, 7.927, 10.367], [9.252, 4.658, 5.591], [2.946, 2.609, 7.362], [0.332, 9.541, 5.93], [4.348, 8.059, 12.001], [2.288, 4.052, 7.69], [7.985, 3.82, 6.122], [8.599, 2.178, 9.077], [7.632, 2.645, 10.277], [4.647, 9.438, 7.162], [2.807, 10.274, 9.231], [0.233, 6.815, 5.908], [1.908, 10.267, 7.88], [6.268, 4.406, 8.366], [8.918, 1.454, 7.679], [4.84, 5.424, 5.758], [0.474, 3.031, 12.718], [10.433, 8.205, 8.157], [6.104, 7.758, 16.337], [6.653, 3.851, 9.806], [7.622, 9.087, 7.436], [9.151, 7.163, 10.218], [4.16, 0.255, 6.308], [5.475, 5.844, 8.333], [9.651, 4.574, 14.966], [4.175, 7.852, 6.914], [10.364, 5.351, 6.546], [8.543, 8.26, 6.383], [1.026, 4.237, 6.689], [3.886, 4.284, 12.409], [5.041, 5.436, 12.319], [4.233, 2.712, 5.164], [6.643, 1.569, 11.052], [5.255, 3.833, 5.78], [10.324, 5.494, 19.16], [6.681, 0.708, 23.845], [6.986, 2.519, 19.833], [6.684, 4.207, 23.855], [1.43, 0.706, 23.846], [2.359, 9.717, 17.757], [2.725, 9.448, 23.477], [8.004, 5.726, 18.014], [6.942, 5.774, 19.761], [9.451, 2.456, 22.086], [2.846, 0.496, 19.856], [10.187, 9.407, 18.465], [5.441, 2.908, 16.066], [9.122, 7.708, 23.898], [6.729, 5.954, 21.893], [3.457, 3.33, 15.842], [3.634, 5.191, 16.427], [6.726, 9.458, 21.888], [1.602, 6.092, 19.76], [8.11, 0.656, 19.993], [10.252, 4.77, 16.443], [5.63, 7.55, 20.352], [6.73, 2.464, 21.891], [0.159, 2.58, 18.547], [9.277, 4.107, 18.082], [1.478, 5.952, 21.893], [2.728, 2.452, 23.479], [6.682, 7.709, 23.847], [6.98, 9.495, 19.724], [8.018, 2.444, 18.085], [7.977, 9.454, 23.472], [4.198, 9.45, 22.086], [0.064, 0.706, 22.372], [7.978, 2.454, 23.476], [5.314, 6.168, 18.37], [7.978, 5.955, 23.478], [2.726, 5.95, 23.481], [0.063, 7.705, 22.373], [3.871, 7.702, 23.904], [4.138, 0.54, 18.264], [3.876, 4.2, 23.905], [3.641, 3.91, 13.962], [5.312, 7.702, 22.376], [8.036, 7.782, 19.626], [4.2, 5.952, 22.093], [9.425, 0.816, 18.315], [1.429, 7.702, 23.849], [0.066, 4.205, 22.376], [2.249, 4.244, 19.878], [1.353, 9.475, 19.703], [9.122, 0.702, 23.897], [9.449, 9.456, 22.08], [1.721, 2.426, 15.617], [3.87, 0.697, 23.899], [1.48, 2.462, 21.892], [1.369, 10.413, 14.742], [5.7, 4.143, 20.206], [0.346, 0.707, 20.169], [7.693, 7.113, 15.063], [5.317, 4.204, 22.38], [2.939, 7.725, 19.817], [1.852, 2.327, 19.597], [5.529, 0.991, 19.775], [4.202, 2.454, 22.092], [1.476, 9.453, 21.89], [9.125, 4.203, 23.899], [5.311, 0.702, 22.374], [8.241, 4.152, 20.039], [9.536, 7.364, 18.271], [1.433, 4.204, 23.854], [5.197, 9.233, 18.671], [9.45, 5.955, 22.089], [6.546, 7.393, 13.38], [1.471, 7.812, 15.306], [9.638, 8.782, 13.653], [5.09, 0.109, 16.449], [0.858, 8.917, 14.068], [7.772, 0.76, 13.326], [9.833, 0.975, 16.363], [0.315, 4.142, 13.914], [3.222, 2.294, 17.946], [6.643, 3.668, 15.102], [6.309, 5.453, 15.519], [8.116, 9.575, 13.185], [8.994, 7.689, 16.451], [0.455, 1.364, 15.108], [4.466, 7.672, 18.979], [2.107, 8.196, 16.866], [6.462, 9.575, 16.388], [3.765, 7.619, 17.147], [0.35, 7.737, 20.326], [6.432, 3.034, 13.472], [7.558, 9.974, 17.72], [1.171, 7.177, 17.927], [1.854, 8.527, 12.72], [4.998, 6.257, 16.593]]}, "structure_after_r2SCAN": {"cell_angstrom": [10.5, 10.5, 29.0], "elements": "O O Si O O Si O Si Si O O O Si O O O O O O O O O O Si O O O O O Si Si O Si Si O O O O Si O O O O Si Si O Si Si Si O O Si Si O Si O O O Si O O O Si O Si O O Si O O O Si O O Hf O O O Hf O Hf O O O O O O Hf O O Hf O O O O O Hf O Hf O Hf O Hf O Hf Hf O Hf Hf Hf O Hf O O Hf O O Hf O Hf O Hf O O O O O O O O Hf Hf O Hf O O O O Hf O Hf O O O O O O O Ge O O O O Ge O Ge O Ge Ge Ge Ge O O O O O O Ge", "tags": "101110010000011110111100011001100101111000100010100000101101001000011010121221211211122112111121122211222212222121212122112212211112111222211212111111111111111111111111", "positions_angstrom": [[6.491, 6.855, 10.726], [4.267, 9.809, 8.703], [3.078, 1.493, 11.532], [10.111, 1.677, 13.367], [7.281, 9.111, 14.719], [1.011, 0.326, 6.655], [6.202, 9.382, 6.782], [7.257, 1.935, 12.462], [4.406, 6.244, 7.124], [1.91, 1.123, 5.554], [3.037, 5.492, 7.515], [6.726, 3.792, 5.095], [10.164, 8.204, 6.543], [0.984, 6.256, 10.013], [8.306, 3.414, 15.46], [3.475, 0.009, 12.163], [8.372, 2.903, 11.694], [7.624, 4.59, 7.513], [2.407, 9.063, 10.248], [8.717, 5.56, 14.091], [1.802, 2.107, 12.317], [2.752, 1.152, 9.977], [8.337, 10.475, 7.773], [10.288, 6.881, 9.084], [7.386, 8.302, 8.821], [1.88, 3.931, 9.242], [7.734, 9.086, 11.413], [5.408, 3.419, 7.376], [9.9, 5.67, 8.078], [3.045, 8.958, 11.744], [5.509, 6.833, 12.016], [10.489, 1.35, 7.361], [3.357, 1.663, 6.081], [1.394, 4.761, 10.538], [8.288, 2.269, 6.441], [0.243, 3.845, 11.264], [2.577, 4.88, 11.636], [4.152, 2.722, 11.582], [7.696, 7.845, 10.328], [9.252, 4.658, 5.591], [2.946, 2.609, 7.362], [0.332, 9.541, 5.93], [4.293, 7.926, 11.85], [2.288, 4.052, 7.69], [7.985, 3.82, 6.122], [8.599, 2.178, 9.077], [7.603, 2.616, 10.259], [4.647, 9.438, 7.162], [2.796, 10.234, 9.208], [0.233, 6.815, 5.908], [1.908, 10.267, 7.88], [6.268, 4.406, 8.366], [8.918, 1.454, 7.679], [4.84, 5.424, 5.758], [0.415, 2.926, 12.618], [10.433, 8.205, 8.157], [5.928, 7.542, 16.119], [6.629, 3.826, 9.802], [7.622, 9.087, 7.436], [9.142, 7.136, 10.215], [4.16, 0.255, 6.308], [5.475, 5.844, 8.333], [9.576, 4.46, 14.861], [4.175, 7.852, 6.914], [10.364, 5.351, 6.546], [8.543, 8.26, 6.383], [1.026, 4.237, 6.689], [3.85, 4.154, 12.352], [4.994, 5.307, 12.228], [4.233, 2.712, 5.164], [6.629, 1.499, 10.992], [5.255, 3.833, 5.78], [10.129, 5.181, 18.934], [6.473, 0.415, 23.57], [6.774, 2.225, 19.554], [6.476, 3.914, 23.58], [1.222, 0.413, 23.571], [2.173, 9.439, 17.52], [2.517, 9.155, 23.202], [7.814, 5.468, 17.739], [6.746, 5.494, 19.487], [9.243, 2.163, 21.811], [2.632, 0.209, 19.625], [9.99, 9.12, 18.217], [5.353, 2.728, 16.06], [8.914, 7.415, 23.623], [6.521, 5.661, 21.619], [3.347, 3.083, 15.738], [3.435, 4.947, 16.285], [6.518, 9.165, 21.613], [1.408, 5.783, 19.491], [7.917, 0.381, 19.766], [10.189, 4.722, 16.318], [5.442, 7.27, 20.091], [6.522, 2.171, 21.617], [-0.053, 2.313, 18.301], [9.063, 3.815, 17.776], [1.27, 5.659, 21.619], [2.52, 2.159, 23.204], [6.474, 7.416, 23.572], [6.798, 9.212, 19.479], [7.811, 2.128, 17.822], [7.769, 9.161, 23.197], [3.99, 9.157, 21.811], [-0.144, 0.413, 22.097], [7.77, 2.161, 23.201], [5.137, 5.91, 18.113], [7.77, 5.662, 23.204], [2.518, 5.656, 23.206], [-0.145, 7.412, 22.098], [3.663, 7.409, 23.629], [3.924, 0.244, 18.054], [3.668, 3.907, 23.631], [3.634, 3.729, 13.891], [5.104, 7.409, 22.101], [7.849, 7.497, 19.368], [3.992, 5.659, 21.818], [9.227, 0.529, 18.071], [1.221, 7.408, 23.574], [-0.142, 3.912, 22.101], [2.047, 3.938, 19.64], [1.15, 9.174, 19.44], [8.914, 0.409, 23.622], [9.241, 9.163, 21.805], [1.586, 2.241, 15.452], [3.662, 0.404, 23.624], [1.272, 2.169, 21.618], [1.281, 10.234, 14.528], [5.497, 3.862, 19.929], [0.14, 0.42, 19.901], [7.539, 6.896, 14.894], [5.109, 3.911, 22.105], [2.754, 7.434, 19.562], [1.638, 2.038, 19.347], [5.325, 0.676, 19.572], [3.994, 2.161, 21.817], [1.268, 9.16, 21.615], [8.918, 3.91, 23.625], [5.104, 0.409, 22.099], [8.033, 3.857, 19.724], [9.366, 7.056, 18.026], [1.225, 3.912, 23.579], [5.014, 8.957, 18.414], [9.242, 5.662, 21.815], [6.462, 7.286, 13.23], [1.259, 7.582, 15.082], [9.537, 8.637, 13.439], [4.868, -0.123, 16.209], [0.739, 8.743, 13.868], [7.72, 0.644, 13.276], [9.696, 0.727, 16.127], [0.24, 4.006, 13.833], [3.059, 2.019, 17.741], [6.561, 3.471, 15.09], [6.142, 5.248, 15.316], [8.002, 9.453, 13.099], [8.861, 7.486, 16.221], [0.347, 1.164, 14.918], [4.278, 7.4, 18.725], [1.925, 7.922, 16.629], [6.247, 9.351, 16.177], [3.594, 7.382, 16.875], [0.155, 7.438, 20.056], [6.403, 2.882, 13.456], [7.351, 9.743, 17.5], [1.0, 6.904, 17.69], [1.807, 8.345, 12.581], [4.808, 6.03, 16.35]]}, "run_times": ["melt and quench of 2 cells with the learned potential PET-MAD, 64 runs (168 atoms): 2,081 to 5,471 s each on 4 vCPUs (AMD EPYC, Intel Xeon).", "r²SCAN relaxation, 127 runs (168 atoms): 105 to 749 s each on 16 vCPUs (AMD EPYC, Intel Xeon).", "HSE06 single point, 4 runs (168 atoms): 431 to 1,491 s each on 16 vCPUs (AMD EPYC, Intel Xeon)."]}